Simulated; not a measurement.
{"formula": "CrO(OH)", "space_group": "Pmn2_1", "property": "effective masses", "method": {"name": "r²SCAN+U without spin–orbit coupling or phonons, as the bare bands' conductivity masses, averaged over each edge's carriers at 300 K", "program": "The DFT code and BoltzTraP2 26.3.1"}, "notes": ["A carrier's mass is the harmonic mean over directions.", "The distance to the next band is the least at one k-point, among the states within 0.1 eV of the edge.", "The masses are averaged over magnetic domains.", "The moments are held in their order, which a real crystal may have lost at 300 K. Another order, even of nearly the same energy, can halve or double a heavy mass.", "These masses can depend strongly on the U, and with the same U two codes differed by a quarter in one of our tests. Real carriers in such a crystal may hop as small polarons, which are left out.", "The remaining notes are on the crystal's structure and ground state.", "In our tests on oxides, the gap in r²SCAN with a U missed measured ones by 0.5 eV on average, and was about as often too wide as too narrow.", "r²SCAN+U can choose the wrong magnetic order, or give one to a crystal that really has none."], "caution": "Some of these results are doubtful; see the notes after them.", "structure": {"cell": {"a": 2.957, "b": 4.338, "c": 4.88}, "sites": [["Cr", "2a", 0, 0.2344, 0], ["O", "2a", 0, 0.4886, 0.3544], ["O", "2a", 0, 1.0114, 0.65], ["H", "2a", 0, 0.2982, 0.4809]], "relaxed_in": "r²SCAN+U (U = 1 eV on Cr)", "starting_structure": "a measured one from the Crystallography Open Database"}, "values": {"electron_mass_mₑ": 1.9, "electron_masses_by_direction_mₑ": {"along c": 1.4, "along b": 1.6, "along a": 3.5}, "electron_density_of_states_mass_mₑ": 1.9, "effective_density_of_conduction_states_at_300_K_per_cm3": 6.5e+19, "distance_to_the_next_conduction_band_of_its_spin_eV": 0.06, "hole_mass_mₑ": 4.2, "hole_masses_by_direction_mₑ": {"along b": 3.3, "along c": 4.4, "along a": 5.6}, "hole_density_of_states_mass_mₑ": 8.4, "effective_density_of_valence_states_at_300_K_per_cm3": 6.1e+20, "distance_to_the_next_valence_band_of_its_spin_eV": 0.0}, "ground_state": {"method": "r²SCAN+U", "program": "dft", "energy_above_hull_meV_per_atom": 0, "magnetic_order": "antiferromagnetic"}, "notes_on_the_results": {"notes": ["The magnetic cell is twice as large as the crystal's primitive cell. That folds the bands, so the next band can be the same one, brought from another wavevector."], "on_the_method": {"known_error": "We have no test on magnets or on bands as narrow as its holes', whose masses depend strongly on the functional and the U, and whose real carriers often hop as small polarons."}}, "run_times": {"this_property": ["r²SCAN+U single point with band energies, 6 runs (16 atoms, 360 k-points, spin-polarised): from 17 s (bands at 1 k-point) to 41 s (bands at 293 k-points) on 16 vCPUs (AMD EPYC), summing to 2.9 min.", "BoltzTraP2, band interpolation and Boltzmann transport (16 atoms, 10 bands, 541 irreducible k-points): 19 s on 4 vCPUs (Intel Xeon).", "Together these used 48 vCPU-minutes."]}}